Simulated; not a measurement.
{"material": "amorphous SiO₂/largely crystalline HfO₂ with an oxide layer of Sm", "family": "dipole layers between amorphous silica and largely crystalline hafnia", "design": {"dopant": "Sm", "codopant": null, "share": 50}, "added_cations_1e14_per_cm2": {"Sm": 7.26}, "method": "Learned potentials made this structure. NEP89 quenched the two films, and PET-MAD relaxed them, and then, with every mass set to 25 u, melted the middle of the stack at 5000 K, held it at 3200 K for 4.5 ps, cooled it to 1400 K in 9 ps and then to 100 K, and relaxed it. r²SCAN in our DFT code at 500 eV (PAW, Γ point, dipole correction) then relaxed it for up to 12 steps, towards 0.12 eV/Å. Atoms tagged 0 stayed where the potentials put them, and those tagged 2 moved as one body. The undoped stacks' and crystalline oxides' values were calculated beforehand in our DFT code, with the same PAW files. A threshold shift is the vacuum step of a blank, which is the same stack with a layer of HfO₂, less this stack's. The learned potential is poor for open 4f shells, so it melted Y in place of Sm, and only the DFT relaxation tells the two apart. There Sm is trivalent, with its 4f electrons held in the core, so their levels are left out of the gap.", "check_against_measurements": "This method missed its check: for six elements, differences between mean shifts were 0.32 V off, where 0.25 was allowed and predicting no change gives 0.44. That supports a large change's direction, and not its size. The other quantities are unchecked. No measured shift was compared for Sm.", "limits": "There is no silicon channel, gate metal or fixed charge, and the layer was put at the interface by hand. The potentials have no explicit long-range electrostatics. PET-MAD's energies favour large dipoles more than r²SCAN's do, so it probably exaggerates differences between layers. The slab's free faces can set its gap. The melt's height is fixed by an assumed volume for each oxide, which the added thickness mostly repeats.", "note": "This is one small glass. Its step scatters from glass to glass by 0.6 to 1.2 V, depending on the layer, so only the mean of many is a prediction. A state's shares are as our DFT code divides it among the atoms, and another division would give other shares.", "caution": "Some of these results are doubtful; see the notes after them.", "zero_of_the_shifts": "The blank only adds HfO₂ to HfO₂, which should shift nothing, yet its vacuum step lies 0.26 ± 0.05 V from that of the stack with no layer, for an unknown cause. So the zero of these shifts is unsure by about that much, and those from the blank were mostly more negative than the measured ones.", "threshold_shift_of_all_cells_V": {"mean": -0.612, "standard_error": 0.08, "cells": 127, "mean_from_the_stack_with_no_layer": -0.344}, "r2SCAN": {"vacuum_step_hafnia_less_silica_eV": -1.286, "slab_gap_eV": 4.186, "highest_filled_state_shares": {"O": 0.95, "Si": 0.04, "Hf": 0.0, "Sm": 0.01}, "lowest_empty_state_shares": {"O": 0.39, "Si": 0.0, "Hf": 0.6, "Sm": 0.0}, "threshold_shift_V": -0.129, "largest_force_left_eV_per_angstrom": 0.176, "dopants": {"Sm": {"effective_coordination_number": 5.53, "oxygen_bond_angstrom": 2.323, "share_of_its_oxygens_on_Si": 0.62, "share_of_its_oxygens_on_Hf": 0.41}}, "Si_O_Si_bridges": 39, "oxygens_on_one_Si": 18, "O_O_bonds": 0}, "structure_from_the_learned_potentials": {"cell_angstrom": [10.5, 10.5, 29.0], "elements": "O O O O O Si Si O Si Si Si O Si Si O O O Si O Si Si O O Si Si Si O O O O O Si O O O O O O O O Si O O O Si O O O O O O O O Si O O O Si Si O Si Si Si O Si O Si O O O O O Hf O O O Hf O Hf O O O O O O O Hf O O O Hf Hf O O O O Hf O O O O O O Hf Hf O Hf O Hf O O Hf O O Hf Hf O O Hf O Hf O Hf O Hf O Hf O O Hf O Hf O O Hf O O O O O O O Hf Hf O O Sm Sm O O O O Sm Sm Sm Sm O Sm O Sm O O O O", "tags": "10101100000011110010110100110001001100111010000101011100101101001011011021122222121211221221222121211111111222211122211221121112221212122121121111111111111111111111", "positions_angstrom": [[10.07, 7.941, 11.044], [6.463, 9.793, 5.066], [2.587, 7.122, 12.524], [7.145, 3.904, 5.447], [8.654, 6.007, 11.984], [9.334, 0.768, 8.81], [5.062, 9.721, 5.904], [4.737, 3.018, 5.99], [2.286, 0.317, 5.984], [1.471, 7.931, 7.253], [6.609, 5.971, 8.34], [3.157, 4.156, 7.72], [4.925, 4.723, 13.187], [2.424, 5.687, 11.826], [1.103, 8.009, 8.866], [6.416, 5.428, 16.655], [5.326, 6.929, 7.965], [5.747, 4.28, 6.182], [0.889, 5.236, 12.142], [3.699, 2.698, 7.18], [0.448, 8.886, 10.126], [4.818, 2.035, 11.183], [3.79, 0.089, 5.348], [10.36, 9.871, 14.83], [8.681, 3.822, 6.015], [6.807, 9.943, 8.334], [9.995, 10.031, 9.561], [6.21, 5.032, 12.268], [4.597, 8.189, 5.795], [6.177, 4.528, 7.733], [0.676, 4.201, 8.359], [3.893, 1.909, 9.911], [8.748, 3.639, 7.635], [8.982, 10.395, 5.127], [3.603, 4.664, 12.232], [6.821, 6.031, 9.92], [1.889, 9.407, 6.696], [8.011, 6.479, 7.619], [9.894, 2.082, 9.534], [7.7, 0.744, 8.778], [2.202, 4.216, 9.044], [4.516, 2.015, 8.399], [6.235, 10.044, 12.23], [9.978, 0.842, 7.344], [9.97, 1.032, 5.728], [5.452, 10.163, 7.444], [8.366, 7.775, 5.304], [2.586, 2.933, 9.933], [2.732, 6.909, 7.001], [4.267, 7.849, 17.931], [0.962, 0.732, 5.12], [1.686, 9.341, 11.042], [3.248, 0.41, 9.769], [2.937, 7.411, 17.052], [9.45, 2.54, 5.368], [2.49, 1.681, 6.858], [6.585, 7.628, 11.934], [7.912, 9.303, 5.645], [5.928, 8.903, 11.119], [6.631, 9.08, 9.673], [9.066, 6.73, 6.359], [7.138, 6.1, 11.515], [4.341, 6.862, 6.656], [4.889, 5.607, 5.75], [3.209, 9.861, 10.957], [9.337, 5.275, 5.677], [9.713, 3.545, 8.898], [4.352, 8.709, 10.774], [0.046, 7.358, 6.689], [2.265, 5.527, 10.076], [9.048, 4.444, 9.991], [7.828, 9.237, 7.279], [9.462, 9.34, 22.394], [1.638, 2.328, 19.785], [0.197, 5.453, 15.399], [0.075, 0.591, 22.114], [6.794, 7.59, 23.485], [5.642, 2.34, 23.924], [4.203, 2.339, 22.404], [2.834, 9.332, 23.866], [6.507, 8.371, 15.985], [0.39, 5.841, 23.93], [1.312, 10.404, 18.715], [5.643, 5.844, 23.924], [10.293, 9.543, 16.424], [9.251, 2.267, 20.324], [6.794, 4.091, 23.49], [2.833, 5.835, 23.878], [3.95, 9.361, 20.275], [0.076, 4.089, 22.117], [9.46, 2.341, 22.396], [4.928, 7.604, 19.759], [2.797, 0.589, 21.919], [5.323, 4.089, 22.108], [2.834, 2.331, 23.883], [3.795, 0.335, 14.987], [9.461, 5.841, 22.393], [4.1, 2.281, 20.226], [0.391, 2.338, 23.934], [9.17, 1.053, 18.093], [6.033, 2.735, 16.607], [4.197, 3.867, 18.145], [6.383, 0.312, 14.973], [7.655, 6.875, 16.4], [1.453, 4.539, 16.502], [8.895, 7.58, 17.929], [0.101, 8.946, 18.202], [5.324, 7.587, 22.098], [4.205, 5.837, 22.403], [2.8, 7.577, 21.918], [8.081, 2.344, 23.862], [8.134, 7.539, 19.808], [5.173, 3.34, 14.042], [6.665, 6.095, 19.566], [1.542, 7.586, 23.503], [1.541, 4.086, 23.51], [8.05, 4.09, 21.905], [1.553, 7.639, 17.889], [7.803, 4.367, 19.804], [8.05, 0.595, 21.905], [6.791, 0.591, 23.487], [1.315, 4.499, 18.561], [2.806, 0.588, 19.787], [8.082, 9.341, 23.854], [2.93, 4.063, 19.712], [6.81, 2.506, 19.688], [7.985, 0.701, 19.642], [2.798, 4.078, 21.926], [0.392, 9.338, 23.931], [4.207, 9.337, 22.396], [8.324, 7.138, 14.601], [1.543, 0.587, 23.505], [6.606, 0.502, 17.997], [0.078, 7.591, 22.109], [5.305, 2.176, 18.388], [5.643, 9.34, 23.917], [8.082, 5.844, 23.857], [3.959, 5.821, 20.265], [8.052, 7.588, 21.902], [9.285, 9.357, 20.011], [1.126, 0.318, 14.558], [5.321, 0.591, 22.102], [10.435, 2.711, 18.663], [4.811, 4.406, 15.985], [4.739, 5.728, 14.434], [0.561, 2.644, 16.752], [7.768, 1.325, 16.238], [10.157, 6.455, 13.585], [0.267, 8.528, 14.011], [2.919, 3.388, 15.72], [8.934, 4.007, 18.276], [6.57, 8.765, 19.699], [7.311, 9.056, 13.956], [2.473, 8.986, 13.777], [4.965, 9.8, 16.51], [10.344, 5.979, 10.329], [3.414, 10.432, 12.441], [5.006, 1.226, 13.252], [3.793, 0.819, 17.933], [2.27, 1.333, 16.102], [3.088, 8.452, 15.83], [9.183, 5.824, 20.33], [3.086, 5.849, 16.65], [8.909, 10.499, 14.517]]}, "structure_after_r2SCAN": {"cell_angstrom": [10.5, 10.5, 29.0], "elements": "O O O O O Si Si O Si Si Si O Si Si O O O Si O Si Si O O Si Si Si O O O O O Si O O O O O O O O Si O O O Si O O O O O O O O Si O O O Si Si O Si Si Si O Si O Si O O O O O Hf O O O Hf O Hf O O O O O O O Hf O O O Hf Hf O O O O Hf O O O O O O Hf Hf O Hf O Hf O O Hf O O Hf Hf O O Hf O Hf O Hf O Hf O Hf O O Hf O Hf O O Hf O O O O O O O Hf Hf O O Sm Sm O O O O Sm Sm Sm Sm O Sm O Sm O O O O", "tags": "10101100000011110010110100110001001100111010000101011100101101001011011021122222121211221221222121211111111222211122211221121112221212122121121111111111111111111111", "positions_angstrom": [[10.07, 7.964, 11.109], [6.463, 9.793, 5.066], [2.194, 7.018, 12.548], [7.145, 3.904, 5.447], [8.579, 5.988, 11.916], [9.329, 0.741, 8.803], [5.062, 9.721, 5.904], [4.737, 3.018, 5.99], [2.286, 0.317, 5.984], [1.471, 7.931, 7.253], [6.609, 5.971, 8.34], [3.157, 4.156, 7.72], [4.786, 4.805, 13.23], [2.252, 5.594, 11.786], [1.081, 8.014, 8.868], [6.171, 5.404, 16.655], [5.326, 6.929, 7.965], [5.747, 4.28, 6.182], [0.746, 5.025, 11.989], [3.699, 2.698, 7.18], [0.43, 8.881, 10.142], [4.832, 2.064, 11.146], [3.79, 0.089, 5.348], [10.308, 10.092, 14.875], [8.681, 3.822, 6.015], [6.807, 9.943, 8.334], [9.94, 9.977, 9.548], [6.091, 5.084, 12.319], [4.597, 8.189, 5.795], [6.177, 4.528, 7.733], [0.676, 4.201, 8.359], [3.887, 1.918, 9.899], [8.748, 3.639, 7.635], [8.982, 10.395, 5.127], [3.504, 4.69, 12.23], [6.796, 6.001, 9.918], [1.889, 9.407, 6.696], [8.011, 6.479, 7.619], [9.944, 2.03, 9.522], [7.697, 0.747, 8.775], [2.197, 4.214, 9.037], [4.516, 2.015, 8.399], [6.217, 10.044, 12.222], [9.978, 0.842, 7.344], [9.97, 1.032, 5.728], [5.452, 10.163, 7.444], [8.366, 7.775, 5.304], [2.574, 2.93, 9.922], [2.732, 6.909, 7.001], [3.935, 7.797, 17.973], [0.962, 0.732, 5.12], [1.677, 9.358, 11.027], [3.25, 0.414, 9.734], [2.645, 7.392, 17.03], [9.45, 2.54, 5.368], [2.49, 1.681, 6.858], [6.533, 7.623, 11.914], [7.912, 9.303, 5.645], [5.905, 8.908, 11.12], [6.609, 9.084, 9.671], [9.066, 6.73, 6.359], [7.05, 6.092, 11.524], [4.341, 6.862, 6.656], [4.889, 5.607, 5.75], [3.201, 9.874, 10.921], [9.337, 5.275, 5.677], [9.716, 3.487, 8.894], [4.322, 8.696, 10.788], [0.046, 7.358, 6.689], [2.252, 5.534, 10.042], [8.985, 4.322, 9.997], [7.828, 9.237, 7.279], [9.137, 9.266, 22.41], [1.371, 2.189, 19.655], [-0.041, 5.433, 15.432], [-0.25, 0.516, 22.131], [6.468, 7.516, 23.501], [5.317, 2.266, 23.94], [3.877, 2.264, 22.421], [2.509, 9.257, 23.883], [6.492, 8.294, 16.003], [0.065, 5.766, 23.946], [0.999, 10.001, 19.261], [5.317, 5.769, 23.94], [10.703, 9.974, 16.47], [8.953, 2.242, 20.322], [6.469, 4.016, 23.506], [2.508, 5.761, 23.894], [3.728, 9.279, 20.318], [-0.25, 4.014, 22.134], [9.134, 2.266, 22.413], [4.647, 7.5, 19.773], [2.472, 0.514, 21.935], [4.997, 4.014, 22.124], [2.508, 2.256, 23.899], [3.657, 0.269, 14.976], [9.136, 5.766, 22.409], [3.793, 2.237, 20.269], [0.065, 2.263, 23.95], [9.021, 0.861, 18.168], [5.646, 2.714, 16.651], [3.846, 3.808, 18.168], [6.301, 0.322, 15.034], [7.548, 6.722, 16.346], [1.186, 4.506, 16.537], [8.687, 7.612, 17.896], [-0.183, 8.999, 18.136], [4.998, 7.512, 22.115], [3.88, 5.762, 22.42], [2.475, 7.502, 21.935], [7.756, 2.27, 23.878], [7.87, 7.483, 19.797], [5.027, 3.438, 14.104], [6.372, 6.014, 19.589], [1.217, 7.511, 23.52], [1.215, 4.011, 23.526], [7.725, 4.016, 21.921], [1.201, 7.629, 17.745], [7.493, 4.292, 19.814], [7.725, 0.52, 21.921], [6.466, 0.517, 23.504], [0.976, 4.447, 18.605], [2.55, 0.45, 19.843], [7.756, 9.267, 23.871], [2.61, 3.99, 19.737], [6.486, 2.469, 19.745], [7.723, 0.629, 19.68], [2.472, 4.004, 21.942], [0.066, 9.264, 23.947], [3.882, 9.262, 22.412], [8.168, 6.958, 14.544], [1.217, 0.512, 23.522], [6.379, 0.526, 18.064], [-0.247, 7.517, 22.126], [4.981, 2.125, 18.446], [5.317, 9.266, 23.934], [7.757, 5.77, 23.873], [3.656, 5.729, 20.282], [7.727, 7.514, 21.919], [8.907, 9.303, 20.076], [1.002, 0.466, 14.271], [4.995, 0.516, 22.119], [10.154, 2.681, 18.667], [4.535, 4.433, 16.016], [4.504, 5.805, 14.459], [0.219, 2.642, 16.738], [7.63, 1.543, 16.326], [10.147, 6.465, 13.499], [-0.068, 8.655, 14.14], [2.641, 3.41, 15.68], [8.528, 3.85, 18.204], [6.281, 8.655, 19.605], [7.388, 9.072, 13.992], [2.311, 9.027, 13.716], [4.857, 9.717, 16.559], [10.231, 5.994, 10.175], [3.387, 10.468, 12.389], [4.966, 1.267, 13.301], [3.514, 0.706, 17.996], [2.052, 1.286, 16.097], [2.893, 8.381, 15.788], [8.883, 5.734, 20.317], [2.819, 5.816, 16.685], [8.83, 10.686, 14.784]]}, "notes_on_the_results": {"known_limit": "Where our DFT code holds a lanthanide's 4f shell in the core, it uses pslibrary's PAW files with an added f projector. That projector was set by agreement with VASP, so a repeat in VASP isn't wholly independent. "}, "run_times": ["melt and quench of 2 cells with the learned potential PET-MAD, 64 runs (164 atoms): 2,172 to 5,386 s each on 4 vCPUs (AMD EPYC, Intel Xeon).", "r²SCAN relaxation in our DFT code, 128 runs (164 atoms): 154 to 1,190 s each on 16 vCPUs (AMD EPYC, Intel Xeon).", "HSE06 single point in our DFT code, 4 runs (164 atoms): 457 to 624 s each on 16 vCPUs (AMD EPYC)."]}